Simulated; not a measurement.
{"formula": "C8H9F8N4NiSb", "space_group": "P4/nmm", "property": "relaxed structure and formation energy", "method": {"name": "r²SCAN+rVV10", "program": "dft", "known_error": "On molecular and organic crystals with hydrogen in our tests, none with a Hubbard U, it put 14 formation energies 0.1 eV per atom below their measured enthalpies, and made volumes 5% too small, on average. Its competing phases and elements may have used any of our builds. Put on one zero, their energies agreed within 0.13 meV per atom in nine of ten, but about one magnetic run in fifty ended in another state."}, "notes": ["A learned potential took the relaxation's first steps, and DFT finished it. No distortion of lower symmetry was looked for, except any that an order of spins or orbitals brings, so the crystal may be unstable against one.", "The values with spin–orbit coupling rest on a further run, with no atom moved and the spins started along c. All the others leave it out.", "The hull is built from a list of measured and predicted phases of these elements, in the same method. Most of those were relaxed by a learned potential and then loosely by DFT, which in a few left the potential's cell as it was.", "In our tests the cohesive energies of 22 transition metals missed by 0.4 eV per atom on average, and a compound carries its elements' errors in proportion.", "The formation energy leaves out zero-point energy, which matters with so much hydrogen.", "An organic compound can lie far above the hull and still keep, since its bonds change only over high barriers.", "The groups are judged by their atoms' distances, and leave out bonds to metals.", "A label such as H1 counts that element's sites, in the structure's order.", "Our list of phases has no other structure of this formula, so none was compared.", "Its gap is called direct or indirect in the zone of the magnetic cell, which is twice as large as the crystal's primitive cell and folds its bands.", "Without a U, the gap in r²SCAN+rVV10 of a compound with moments on an open d shell can be several times too narrow.", "r²SCAN+rVV10 can choose the wrong magnetic order, or give one to a crystal that really has none."], "values": {"formation_energy_eV_per_atom": -0.851, "energy_above_hull_meV_per_atom": 199, "cohesive_energy_eV_per_atom": 4.61, "band_gap_eV": 2.16, "gap_is_direct": false, "least_direct_gap_eV": 2.18, "density_g_per_cm3": 2.68, "volume_Å3_per_atom": 9.85, "magnetic_order": "antiferromagnetic", "kind_of_order_is_decided_in_this_method": true, "net_moment_μB_per_formula_unit": 0.0, "formation_energy_with_spin_orbit_eV_per_atom": -0.849, "band_gap_with_spin_orbit_eV": 2.16, "covalent_groups_of_non_metals_per_formula_unit": {"C4H4N2": 2, "FH": 1}, "dimensions_of_bonding": 3, "is_polar": false, "nearest_neighbours_Å": {"C–H": 1.08, "H–F": 1.13, "C–N": 1.34, "Sb–F": 1.88, "Ni–F": 2.06}, "neighbours": {"Ni": "2 F at 2.06 Å and 4 N at 2.07 Å [NiF₂N₄ octahedron]", "Sb": "6 F (1 at 1.88, 1 at 1.89 and 4 at 1.90 Å) [SbF₆ octahedron]", "C": "1 H at 1.08 Å, 1 N at 1.34 Å and 1 C at 1.38 Å (N–C–C 121°)", "N": "2 C at 1.34 Å (117° apart) and 1 Ni at 2.07 Å", "H1": "2 F at 1.13 Å (180° apart)", "H2": "1 C at 1.08 Å", "F1, F2 and F4": "1 Sb at 1.88 to 1.90 Å", "F3": "1 H at 1.13 Å and 1 Ni at 2.06 Å"}, "lowest_mixture_of_other_formulas": [{"formula": "NH4NiF3", "space_group": "I4/mcm", "share_of_atoms": 0.29, "formation_energy_eV_per_atom": -1.419, "structure_is_from": "our own calculations"}, {"formula": "C", "share_of_atoms": 0.258}, {"formula": "(NH4)2SbF5", "space_group": "P2_1/m", "share_of_atoms": 0.212, "formation_energy_eV_per_atom": -1.366, "structure_is_from": "the Materials Project"}, {"formula": "NH4SbF6", "space_group": "C2/c", "share_of_atoms": 0.145, "formation_energy_eV_per_atom": -1.826, "structure_is_by_analogy": true}, {"formula": "N2", "space_group": "P4_2/mnm", "share_of_atoms": 0.057, "formation_energy_eV_per_atom": -0.047, "structure_is_from": "the Materials Project"}, {"formula": "NH4Sb4F13", "space_group": "I-4", "share_of_atoms": 0.038, "formation_energy_eV_per_atom": -2.12, "structure_is_from": "OQMD"}], "energy_above_that_mixture_meV_per_atom": 199}, "structure": {"origin_choice": 2, "cell": {"a": 9.774, "c": 6.394}, "sites": [["Ni", "2a", 0.75, 0.25, 0], ["Sb", "2c", 0.25, 0.25, 0.4042], ["C", "16k", 0.0254, 0.5747, 0.1702], ["N", "8g", 0.1003, 0.8997, 0], ["H", "2b", 0.75, 0.25, 0.5], ["H", "16k", 0.0463, 0.6338, 0.3092], ["F", "2c", 0.25, 0.25, 0.1102], ["F", "2c", 0.25, 0.25, 0.699], ["F", "4f", 0.75, 0.25, 0.3227], ["F", "8i", 0.25, 0.0554, 0.4073]], "relaxed_in": "r²SCAN+rVV10", "before_relaxation": {"source": "a measured one from the Crystallography Open Database", "space_group": "P4/nmm", "origin_choice": 2, "cell": {"a": 9.936, "c": 6.447}, "sites": [["Ni", "2a", 0.75, 0.25, 0], ["Sb", "2c", 0.25, 0.25, 0.4036], ["C", "16k", 0.026, 0.5739, 0.1688], ["N", "8g", 0.0989, 0.9011, 0], ["H", "2b", 0.75, 0.25, 0.5], ["H", "16k", 0.0485, 0.6275, 0.2902], ["F", "2c", 0.25, 0.25, 0.1174], ["F", "2c", 0.25, 0.25, 0.6968], ["F", "4f", 0.75, 0.25, 0.3255], ["F", "8i", 0.25, 0.0591, 0.4095]]}}, "measured": ["Measured at 298 K: a = 9.936 Å and c = 6.447 Å (Inorganic Chemistry, 2011; COD 4325471). The relaxed volume is 4.0% smaller. In the measured cell, the relaxed fractional coordinates put every atom but H within 0.05 Å of its measured place, and every H within 0.14 Å. A measured place of H is often rough, above all where it was found with X-rays, which hardly see H and put it too near the atom that it is bonded to."], "notes_on_the_results": {"notes": ["The formation energy is relative to ferromagnetic fcc Ni, rhombohedral Sb, graphite, N₂ molecules, H₂ molecules and F₂ molecules."]}, "run_times": {"relaxation_and_ground_state": ["The learned potential PET-OMat, first guess at the structure, which DFT may not use (62 atoms): 14 s on 4 vCPUs (AMD EPYC).", "r²SCAN+rVV10 single point, 7 runs (spin-polarised): from 11 s (62 atoms, 16 k-points, light settings) to 23 s (124 atoms, 8 k-points, light settings) on 16 vCPUs (AMD EPYC), summing to 1.9 min.", "r²SCAN+rVV10 single point (62 atoms, 16 k-points, light settings): 19 s on 4 vCPUs (AMD EPYC).", "r²SCAN+rVV10 relaxation, 3 runs (spin-polarised): from 26 s (62 atoms, 72 k-points, 2 steps) to 48 s (62 atoms, 16 k-points, 9 steps) on 16 vCPUs (AMD EPYC), summing to 2.0 min.", "r²SCAN+rVV10 single point with band energies, 3 runs (124 atoms, spin-polarised): from 46 s (8 k-points, bands at 10 k-points) to 1.9 min (36 k-points, bands at 31 k-points) on 16 vCPUs (AMD EPYC), summing to 3.9 min.", "r²SCAN+rVV10+SOC single point with band energies, 2 runs (124 atoms, 8 k-points, bands at 10 k-points): 2.3 to 2.7 min each on 16 vCPUs (AMD EPYC).", "Together these used 3.4 vCPU-hours."]}}